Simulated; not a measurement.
{"formula": "CsBeAsO4", "space_group": "Pna2_1", "property": "lattice thermal conductivity", "of": {"temperature_K": 600}, "method": {"name": "the phonons' Boltzmann equation with three-phonon, four-phonon and isotope scattering, and wave-like tunnelling between branches, on forces from r²SCAN", "program": "The DFT code, phono3py 4.13 and FourPhonon 1.3, with our own scripts for the force constants", "known_error": "In our tests near 300 K, some in PBEsol, crystals that were too anharmonic for this method or had imaginary modes came out at 0.3 to 4 times the measured value."}, "notes": ["An element's sites are numbered in the order in which the structure lists them.", "Wavevectors q are in the reciprocal axes of the conventional cell.", "The remaining notes are on the crystal's structure and ground state.", "The gap in r²SCAN is typically 20 to 30% too narrow, by our tests."], "caution": "Some of these results are doubtful; see the notes after them.", "structure": {"cell": {"a": 9.412, "b": 8.846, "c": 5.167}, "sites": [["Cs", "4a", 0.0061, 0.1826, 0], ["Be", "4a", 0.1706, 0.405, 0.4993], ["As", "4a", 0.1742, 0.5858, 0.9977], ["O", "4a", -0.0001, 0.6225, 0.9823], ["O", "4a", 0.2228, 0.4464, 0.7921], ["O", "4a", 0.2239, 0.538, 0.3003], ["O", "4a", 0.2416, 0.2445, 0.4081]], "relaxed_in": "r²SCAN", "starting_structure": "a measured one from the Crystallography Open Database"}, "values": {"conductivity_W_per_m_K": null}, "ground_state": {"method": "r²SCAN", "program": "dft", "energy_above_hull_meV_per_atom": 0, "magnetic_order": "none"}, "notes_on_the_results": {"notes": ["The conductivity isn't settled, since at 600 K the calculated widths of its phonons are on average 22.2% of their frequencies, counting none as over 100%, and we trust this perturbation theory only up to 8%. Without four-phonon scattering, whose calculated rates are unsure once they are so high, the mean width would be 10.5%. The fitted force constants give no imaginary phonon.", "The solution itself came to 0.82 W/(m K), as a mean over directions. That and the figures below may be far off, and count as no values. In our tests, crystals that were too anharmonic mostly came out at 0.4 to 0.9 times their measured conductivities, but CuI at 4 times. The force constants were fitted to the forces in 70 randomly displaced supercells, with Born charges found by perturbation theory with r²SCAN.", "By direction, the solution came to 0.83 W/(m K) along a, 0.85 along b and 0.80 along c.", "The heat capacity is 2.41 MJ/(m³ K). In displacements as large as classical thermal motion's, the cubic forces are 23% of the harmonic ones. The strongest bonds set that figure, which says little of a loosely held atom. Over all the modes, most of which carry little heat, the phonons' widths are on average 22.2% of their frequencies, and would be 10.5% without four-phonon scattering. Four-phonon collisions make 39% of the scattering of those that carry the heat.", "Half of the heat is carried by phonons below 71 cm⁻¹, and nine tenths below 416, in a spectrum that reaches 1025 and whose widest gap runs from 475 to 623. Half is carried by free paths of over 0.54 nm, in modes that hold 2.3% of the heat capacity. Half is carried by phonons that are faster than 2.0 km/s, and half by those that live longer than 0.29 ps. These medians follow whichever modes still carry the heat, so more scattering can raise them.", "By frequency, in steps of 100 cm⁻¹ from zero, the shares of the heat are 54, 26, 4, 4, 5, 0 and 2%, with 4% above 700. By branch, counted from the lowest at each wavevector, the first 6 carry 1, 16, 15, 9, 3 and 1%, and the other 78 together 55%.", "These are the 8 modes with the largest shares of the heat on this mesh of 225 wavevectors, each with its number of equivalent wavevectors, its frequency, speed and lifetime, and their joint share: branch 2 at q = (0, 1/5, 0), ×2, 24 cm⁻¹, 2.9 km/s, 6.2 ps, 5.2%; branch 3 at q = (1/5, 1/5, 0), ×4, 29 cm⁻¹, 2.5 km/s, 3.7 ps, 3.8%; branch 2 at q = (1/5, 0, 0), ×2, 18 cm⁻¹, 2.4 km/s, 7.4 ps, 3.8%; branch 4 at q = (0, 1/5, 0), ×2, 31 cm⁻¹, 3.7 km/s, 2.1 ps, 2.9%; branch 3 at q = (1/5, 0, 0), ×2, 22 cm⁻¹, 2.9 km/s, 3.5 ps, 2.7%; branch 4 at q = (0, 1/5, 1/9), ×4, 46 cm⁻¹, 3.4 km/s, 1.0 ps, 2.0%; branch 4 at q = (0, 0, 1/9), ×2, 33 cm⁻¹, 4.3 km/s, 1.1 ps, 1.9%; branch 2 at q = (0, 1/5, 1/9), ×4, 26 cm⁻¹, 1.8 km/s, 3.4 ps, 1.7%. The modes nearest Γ also stand for the longer waves that the mesh misses, so their shares, and those of the lowest frequencies, depend on the mesh. The four-phonon rates are sampled at random, so the lifetime and share of a mode that is scattered mostly that way can be far off.", "It would be 24% higher without four-phonon scattering, the same with one isotope of each element, and the same by relaxation times, which treat every collision as resisting the flow. Tunnelling between modes gives 80% of it, or 0.66 W/(m K), which is left out of the shares of the heat above. Our own correction for the longest sound waves, which phono3py's mesh samples poorly, gives 3% of the conductivity. In grains of 100 nm, whose walls scatter every phonon, it is 0.82 W/(m K), or 100% as much. That includes 0.66 W/(m K) of tunnelling, which was calculated again with the walls' scattering added to the modes' widths. Of the heat in those grains, tunnelling aside, half is carried below 80 cm⁻¹ and nine tenths below 420, and the lowest three branches carry 30%. With tunnelling, the conductivity within such a grain is 0.82 W/(m K) along a, 0.84 along b and 0.80 along c. Tunnelling isn't calculated again for the mean values without four-phonon scattering and with one isotope of each element, but is held at 0.66 W/(m K).", "By the fitted force constants, the lowest optical mode at Γ is 9 cm⁻¹, with 56% of its kinetic energy on O (19% on O1 and 15% on O4) and 35% on Cs; and the lowest mode of the waves that double the cell, at q = (1/2, 1/2, 0), is 29 cm⁻¹, with 47% of its kinetic energy on Cs, 39% on O (12% on O4 and 10% on O1) and 12% on As. Under 40 cm⁻¹ the fit can be off by tens of cm⁻¹, and can hide a weak instability. A mode can be low because its atoms are heavy, so these shares needn't show which atom is held most loosely.", "At 600 K its phonons are strongly damped. Heat then also shifts their frequencies, which is left out, and can change the value by a third or more. The widths and the four-phonon share may be too high, and the conductivity too low, since the crystal has stiff bonds, with phonons up to 1025 cm⁻¹, and where such bonds swing, as in a molecular ion, this method can overstate four-phonon scattering.", "In its harmonic spectrum, by frozen waves, a mode at Γ or on the zone's boundary is too soft, beside the calculation's noise, to be sure of its frequency or that it's real."]}, "run_times": {"this_property": ["Drawing of randomly displaced supercells: 3 s on 4 vCPUs (AMD EPYC).", "r²SCAN single point, 74 runs: from 7 s (140 atoms, 1 k-point) to 29 s (140 atoms, 4 k-points) on 16 vCPUs, summing to 19 min.", "r²SCAN DFPT permittivity and Born charges with their ground state (28 atoms, 24 k-points, further k-points of its own for the field's response): 21 s on 16 vCPUs (AMD EPYC).", "phono3py and FourPhonon, phonon Boltzmann transport with three-phonon scattering and randomly sampled four-phonon processes, after a fit of force constants to given forces (28 atoms, 225 three-phonon q-points): 8.9 min on 16 vCPUs (Intel Xeon).", "Together these used 7.4 vCPU-hours."]}}